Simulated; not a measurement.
{"formula": "BaCoPdSb2", "space_group": "P4/nmm", "property": "altermagnetism and spin splitting", "method": {"name": "r²SCAN", "program": "dft", "known_error": "Its classing of a given order agreed with a second analysis for all 137 antiferromagnets in our tests, so it is as sure as the calculated order and structure."}, "notes": ["In the calculated order, spins are opposed in half of the Co–Co pairs at 3.32 Å and in half at 4.69 Å. The real crystal's pattern can be another.", "The values leave out spin–orbit coupling.", "The remaining notes are on the crystal's structure and ground state.", "r²SCAN puts the magnetic metals Cr, Fe and Co too low in energy beside many of their compounds, so one that has been made can seem unstable, most of all where that element is among its competing phases.", "r²SCAN can give a metal moments that are too large, or that the real one lacks, and can choose the wrong order."], "caution": "The crystal's structure or ground state is in some doubt; see the notes after the results.", "structure": {"origin_choice": 2, "cell": {"a": 4.695, "c": 10.926}, "sites": [["Ba", "2c", 0.25, 0.25, 0.2424], ["Co", "2a", 0.75, 0.25, 0], ["Pd", "2c", 0.25, 0.25, 0.6247], ["Sb", "2b", 0.75, 0.25, 0.5], ["Sb", "2c", 0.25, 0.25, 0.8813]], "relaxed_in": "r²SCAN", "starting_structure": "a calculated one from the Open Quantum Materials Database"}, "values": {"is_altermagnet": false, "largest_spin_moment_within_a_sphere_μB": 1.83}, "ground_state": {"method": "r²SCAN", "program": "dft", "energy_above_hull_meV_per_atom": 124, "magnetic_order": "antiferromagnetic"}, "notes_on_the_results": {"notes": ["It isn't an altermagnet, since a translation takes one spin's atoms to the other's, which makes the two spins' bands the same at every k-point. None of the orders that were searched is one.", "The remaining notes are on the crystal's structure and ground state.", "In its magnetic order, a distortion strains the crystal by up to 0.4% and shifts atoms by up to 0.10 Å, which is averaged out in the structure that is given."]}}